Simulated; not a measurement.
{"material": "Tl(0001) on LaScO₃(100) (orthorhombic perovskite structure)", "family": "metal films on oxides and halides", "design": {"metal": "Tl(0001)", "substrate": "LaScO3(100)"}, "interface": "Tl(0001) on LaScO₃(100) (orthorhombic perovskite structure)", "metal_structure": "hcp", "model": "A clean film on a clean face, at 0 K. It is strained to a common cell with at least six of its atoms to a layer, and never to a smaller one or a multiple of that, even where the two lattices match, so it usually meets the face at many different sites. The work of adhesion is the work to part them, or twice the metal's surface energy if that is less. The contact angle follows from it by the Young–Dupré equation.", "method": "r²SCAN+rVV10 with PAW at 450 eV, in the DFT code. The learned potential PET-MAD searched for the face's reconstruction and the film's placing, and DFT relaxed the lowest that it found, with the ceramic's lower half held and the film's outer layers rigid. There is no dipole correction. Each material's crystal and surface energy, and an insulator's band edges, were calculated once beforehand, and aren't among this design's timed runs.", "check_against_measurements": {"summary": "The work of adhesion was compared with published wetting, mostly read at second hand (Harding 1970, Ogino 1973, Li 1992, Gladkikh 2015, and others). Nearly all is of liquid drops, whose works were divided by 0.78, the median ratio of the liquids' measured tensions to the calculated surface energies. On 46 pairs, changes were 0.73 J/m² off, against 0.84 for predicting none, but changes of substrate alone were no better than predicting none, and Fe, Co and Ni on silica came out about 1 J/m² too low. So the least change is supported only for a change of metal. A single contact angle, fitted to all pairs, does better, at 0.60. Pairs that reacted in the laboratory were left out, though some are allowed here, such as Ti on MgO. The angle was not scored, and the height and the barrier are unchecked. Three pairs that were found later, on Y₂O₃ and BaTiO₃, were missed by 0.4 to 0.6 J/m², and leave those figures nearly as they are. Only 16 of the listed crystals were compared, so the rest are unchecked, as are films of Sb, Bi and compounds.", "properties": {"work of adhesion": {"bar": "missed, with an error in a change of 0.73 J/m² where at most 0.45 was allowed, and 73% of signs right where 80% were needed", "least_change_taken_as_resolved": "0.8 J/m²"}}, "failed": {"a work of adhesion's change between two substrates": "an error in a change of 0.68 J/m², against a bar of 0.45 and 0.60 for predicting no change"}}, "known_limit": "The work to part is the strained film's, while the metal's surface energy is the unstrained one. The contact angle, the cap on the work of adhesion and any interface energy therefore mix the two, and may be biased where the strain changes the film's area by over 5%, as it does in this cell. The size of that bias wasn't calculated.", "work_of_adhesion_J_per_m2": 0.62, "work_to_part_J_per_m2": 0.62, "work_to_part_before_sides_relax_J_per_m2": 0.72, "work_to_part_by_PET_MAD_J_per_m2": 0.41, "given_back_as_sides_relax_J_per_m2": {"film": 0.05, "ceramic": 0.05}, "contact_angle_degrees": 71, "metal_surface_energy_J_per_m2": 0.47, "ceramic_surface_energy_mean_of_both_faces_J_per_m2": 1.45, "first_layer_above_highest_ceramic_atom_angstrom": 2.42, "first_layer_to_nearest_ceramic_atom": {"Tl–O": {"least_angstrom": 2.5, "mean_angstrom": 3.11, "film_atoms": 14, "film_atoms_near_the_least": 6, "near_means_within_angstrom": 0.35}, "Tl–La": {"least_angstrom": 3.64, "mean_angstrom": 3.83, "film_atoms": 14, "film_atoms_near_the_least": 10, "near_means_within_angstrom": 0.35}, "Tl–Sc": {"least_angstrom": 3.45, "mean_angstrom": 3.87, "film_atoms": 14, "film_atoms_near_the_least": 5, "near_means_within_angstrom": 0.35}}, "in_the_top_angstrom_of_a_cell_of_the_bare_face": "4 O, 1 La and 2 Sc", "area_angstrom2": 137.2, "film_principal_strains": [-0.0086, -0.0626], "angle_as_laid_between_film_shortest_in_plane_bond_and_face_shortest_repeat_degrees": 31.4, "k_mesh": [5, 1, 1], "electron_barrier_with_HSE06_edges_eV": 2.36, "ceramic_HSE06_gap_on_its_mesh_eV": 5.86, "barrier_range_over_the_middle_atoms_eV": 0.21, "barrier_definition": "The bulk's HSE06 conduction edge, lined up on the electrostatic potential at the slab's middle atoms, less the slab's r²SCAN+rVV10 Fermi level. The range is the span of those atoms' line-ups. That span is between single sites of a thin, relaxed slab, and isn't the mean's error. In 173 test designs the innermost atoms alone moved the mean by at most about 0.25 eV.", "bulk_HSE06_and_r2SCAN_edges_seconds_on_16_CPUs": 309, "crystals": ["LaScO₃ is indexed in Pnma, with a = 5.776 Å, b = 8.071 Å, c = 5.665 Å, as DFT relaxed it. It started from the Crystallography Open Database's entry 1532823, which PET-MAD relaxed first."], "structure_relaxed_by_PET_MAD": {"cell_angstrom": [[0.0, 5.665, 0.0], [-24.214, 0.0, 0.0], [0.0, 0.0, 32.702]], "elements": ["O", "O", "O", "O", "O", "O", "La", "La", "La", "O", "O", "O", "Sc", "Sc", "Sc", "Sc", "Sc", "Sc", "O", "O", "O", "La", "La", "La", "O", "O", "O", "O", "O", "O", "O", "O", "O", "O", "O", "O", "La", "La", "La", "O", "O", "O", "Sc", "Sc", "Sc", "Sc", "Sc", "Sc", "O", "O", "O", "La", "La", "La", "O", "O", "O", "O", "O", "O", "O", "O", "O", "O", "O", "O", "La", "La", "La", "O", "O", "O", "Sc", "Sc", "Sc", "Sc", "Sc", "Sc", "O", "O", "O", "La", "La", "La", "O", "O", "O", "O", "O", "O", "O", "O", "O", "O", "O", "O", "La", "La", "La", "O", "O", "O", "Sc", "Sc", "Sc", "Sc", "Sc", "Sc", "O", "O", "O", "La", "La", "La", "O", "O", "O", "O", "O", "O", "Tl", "Tl", "Tl", "Tl", "Tl", "Tl", "Tl", "Tl", "Tl", "Tl", "Tl", "Tl", "Tl", "Tl", "Tl", "Tl", "Tl", "Tl", "Tl", "Tl", "Tl", "Tl", "Tl", "Tl", "Tl", "Tl", "Tl", "Tl", "Tl", "Tl", "Tl", "Tl", "Tl", "Tl", "Tl", "Tl", "Tl", "Tl", "Tl", "Tl", "Tl", "Tl", "Tl", "Tl", "Tl", "Tl", "Tl", "Tl", "Tl", "Tl", "Tl", "Tl", "Tl", "Tl", "Tl", "Tl"], "positions_angstrom": [[-4.155, 0.891, 5.501], [-12.227, 0.891, 5.501], [-20.298, 0.891, 5.501], [-7.952, 0.891, 5.5], [-16.024, 0.891, 5.5], [-24.095, 0.891, 5.5], [-2.018, 0.109, 6.211], [-10.09, 0.109, 6.211], [-18.161, 0.109, 6.211], [-6.054, 3.338, 6.114], [-14.126, 3.338, 6.114], [-22.197, 3.338, 6.114], [-24.113, 2.668, 6.434], [-7.97, 2.668, 6.434], [-16.042, 2.668, 6.434], [-4.138, 2.668, 6.433], [-12.209, 2.668, 6.433], [-20.281, 2.668, 6.433], [-2.018, 2.457, 6.499], [-10.09, 2.457, 6.499], [-18.161, 2.457, 6.499], [-6.055, 5.635, 6.536], [-14.126, 5.635, 6.536], [-22.197, 5.635, 6.536], [-3.653, 4.466, 7.526], [-11.725, 4.466, 7.526], [-19.796, 4.466, 7.526], [-0.382, 4.466, 7.526], [-8.454, 4.466, 7.526], [-16.525, 4.466, 7.526], [-4.447, 1.719, 8.154], [-12.518, 1.719, 8.154], [-20.59, 1.719, 8.154], [-7.659, 1.718, 8.153], [-15.73, 1.718, 8.153], [-23.802, 1.718, 8.153], [-2.019, 2.933, 8.971], [-10.09, 2.933, 8.971], [-18.162, 2.933, 8.971], [-6.054, 5.099, 9.076], [-14.125, 5.099, 9.076], [-22.196, 5.099, 9.076], [-24.192, 5.636, 9.234], [-8.049, 5.636, 9.234], [-16.12, 5.636, 9.234], [-4.059, 5.636, 9.233], [-12.13, 5.636, 9.233], [-20.202, 5.636, 9.233], [-2.018, 0.529, 9.326], [-10.09, 0.529, 9.326], [-18.161, 0.529, 9.326], [-6.054, 2.774, 9.602], [-14.125, 2.774, 9.602], [-22.197, 2.774, 9.602], [-3.618, 3.99, 10.446], [-11.69, 3.99, 10.446], [-19.761, 3.99, 10.446], [-0.418, 3.99, 10.446], [-8.489, 3.99, 10.446], [-16.56, 3.99, 10.446], [-4.432, 1.157, 10.994], [-12.501, 1.154, 10.999], [-20.573, 1.152, 11.007], [-7.674, 1.155, 10.998], [-15.744, 1.155, 10.996], [-23.82, 1.15, 11.01], [-2.008, 5.62, 11.81], [-10.093, 5.622, 11.808], [-18.167, 5.618, 11.81], [-6.054, 3.374, 12.063], [-14.126, 3.375, 12.051], [-22.197, 3.379, 12.035], [-0.006, 2.825, 12.196], [-8.092, 2.825, 12.18], [-16.163, 2.822, 12.183], [-4.014, 2.822, 12.181], [-12.094, 2.825, 12.184], [-20.17, 2.824, 12.196], [-2.014, 2.276, 12.394], [-10.092, 2.279, 12.384], [-18.166, 2.275, 12.394], [-6.049, 0.104, 12.434], [-14.131, 0.102, 12.438], [-22.194, 0.1, 12.456], [-3.614, 4.569, 13.285], [-11.681, 4.573, 13.291], [-19.77, 4.582, 13.282], [-0.412, 4.58, 13.288], [-8.5, 4.569, 13.293], [-16.56, 4.57, 13.281], [-4.442, 1.674, 13.926], [-12.507, 1.687, 13.934], [-20.6, 1.688, 13.956], [-7.676, 1.682, 13.928], [-15.729, 1.673, 13.93], [-23.796, 1.691, 13.96], [-2.024, 2.821, 14.856], [-10.091, 2.836, 14.849], [-18.151, 2.817, 14.856], [-6.058, 5.237, 14.868], [-14.122, 5.229, 14.875], [-22.197, 5.204, 14.9], [-0.089, 5.548, 15.004], [-8.163, 5.562, 14.99], [-16.231, 5.534, 14.995], [-3.946, 5.543, 14.991], [-12.022, 5.561, 14.99], [-20.088, 5.54, 15.003], [-2.024, 0.532, 15.296], [-10.091, 0.547, 15.306], [-18.155, 0.526, 15.287], [-6.054, 2.928, 15.26], [-14.134, 2.922, 15.291], [-22.19, 2.915, 15.362], [-3.891, 3.77, 15.976], [-11.93, 3.79, 15.983], [-19.979, 3.778, 15.993], [-0.2, 3.783, 15.998], [-8.242, 3.788, 15.979], [-16.292, 3.764, 15.973], [-8.223, 9.652, 18.468], [-6.441, 6.839, 18.532], [-11.767, 9.65, 18.46], [-9.991, 6.808, 18.607], [-15.309, 9.766, 18.624], [-13.514, 6.852, 18.527], [-18.775, 9.768, 18.403], [-16.975, 6.953, 18.604], [-22.081, 9.759, 18.937], [-20.418, 6.925, 18.543], [-25.379, 9.719, 18.412], [-23.737, 6.89, 18.516], [-28.846, 9.717, 18.535], [-27.166, 6.892, 18.634], [-8.227, 6.382, 21.494], [-6.523, 9.198, 21.566], [-11.73, 6.377, 21.493], [-9.978, 9.214, 21.585], [-15.143, 6.382, 21.511], [-13.428, 9.194, 21.575], [-18.629, 6.374, 21.492], [-16.892, 9.208, 21.564], [-22.088, 6.391, 21.534], [-20.311, 9.194, 21.62], [-25.528, 6.362, 21.501], [-23.858, 9.181, 21.624], [-29.029, 6.378, 21.505], [-27.284, 9.204, 21.564], [-8.252, 8.429, 24.443], [-6.522, 5.597, 24.443], [-11.711, 8.429, 24.443], [-9.981, 5.597, 24.443], [-15.17, 8.429, 24.443], [-13.44, 5.597, 24.443], [-18.629, 8.429, 24.443], [-16.9, 5.597, 24.443], [-22.088, 8.429, 24.443], [-20.359, 5.597, 24.443], [-25.547, 8.429, 24.443], [-23.818, 5.597, 24.443], [-29.007, 8.429, 24.443], [-27.277, 5.597, 24.443], [-8.252, 4.653, 27.202], [-6.522, 7.485, 27.202], [-11.711, 4.653, 27.202], [-9.981, 7.485, 27.202], [-15.17, 4.653, 27.202], [-13.44, 7.485, 27.202], [-18.629, 4.653, 27.202], [-16.9, 7.485, 27.202], [-22.088, 4.653, 27.202], [-20.359, 7.485, 27.202], [-25.547, 4.653, 27.202], [-23.818, 7.485, 27.202], [-29.007, 4.653, 27.202], [-27.277, 7.485, 27.202]]}, "structure_relaxed_by_DFT": {"cell_angstrom": [[0.0, 5.665, 0.0], [-24.214, 0.0, 0.0], [0.0, 0.0, 32.702]], "elements": ["O", "O", "O", "O", "O", "O", "La", "La", "La", "O", "O", "O", "Sc", "Sc", "Sc", "Sc", "Sc", "Sc", "O", "O", "O", "La", "La", "La", "O", "O", "O", "O", "O", "O", "O", "O", "O", "O", "O", "O", "La", "La", "La", "O", "O", "O", "Sc", "Sc", "Sc", "Sc", "Sc", "Sc", "O", "O", "O", "La", "La", "La", "O", "O", "O", "O", "O", "O", "O", "O", "O", "O", "O", "O", "La", "La", "La", "O", "O", "O", "Sc", "Sc", "Sc", "Sc", "Sc", "Sc", "O", "O", "O", "La", "La", "La", "O", "O", "O", "O", "O", "O", "O", "O", "O", "O", "O", "O", "La", "La", "La", "O", "O", "O", "Sc", "Sc", "Sc", "Sc", "Sc", "Sc", "O", "O", "O", "La", "La", "La", "O", "O", "O", "O", "O", "O", "Tl", "Tl", "Tl", "Tl", "Tl", "Tl", "Tl", "Tl", "Tl", "Tl", "Tl", "Tl", "Tl", "Tl", "Tl", "Tl", "Tl", "Tl", "Tl", "Tl", "Tl", "Tl", "Tl", "Tl", "Tl", "Tl", "Tl", "Tl", "Tl", "Tl", "Tl", "Tl", "Tl", "Tl", "Tl", "Tl", "Tl", "Tl", "Tl", "Tl", "Tl", "Tl", "Tl", "Tl", "Tl", "Tl", "Tl", "Tl", "Tl", "Tl", "Tl", "Tl", "Tl", "Tl", "Tl", "Tl"], "positions_angstrom": [[-4.155, 0.891, 5.501], [-12.227, 0.891, 5.501], [-20.298, 0.891, 5.501], [-7.952, 0.891, 5.5], [-16.024, 0.891, 5.5], [-24.095, 0.891, 5.5], [-2.018, 0.109, 6.211], [-10.09, 0.109, 6.211], [-18.161, 0.109, 6.211], [-6.054, 3.338, 6.114], [-14.126, 3.338, 6.114], [-22.197, 3.338, 6.114], [-24.113, 2.668, 6.434], [-7.97, 2.668, 6.434], [-16.042, 2.668, 6.434], [-4.138, 2.668, 6.433], [-12.209, 2.668, 6.433], [-20.281, 2.668, 6.433], [-2.018, 2.457, 6.499], [-10.09, 2.457, 6.499], [-18.161, 2.457, 6.499], [-6.055, 5.635, 6.536], [-14.126, 5.635, 6.536], [-22.197, 5.635, 6.536], [-3.653, 4.466, 7.526], [-11.725, 4.466, 7.526], [-19.796, 4.466, 7.526], [-0.382, 4.466, 7.526], [-8.454, 4.466, 7.526], [-16.525, 4.466, 7.526], [-4.447, 1.719, 8.154], [-12.518, 1.719, 8.154], [-20.59, 1.719, 8.154], [-7.659, 1.718, 8.153], [-15.73, 1.718, 8.153], [-23.802, 1.718, 8.153], [-2.019, 2.933, 8.971], [-10.09, 2.933, 8.971], [-18.162, 2.933, 8.971], [-6.054, 5.099, 9.076], [-14.125, 5.099, 9.076], [-22.196, 5.099, 9.076], [-24.192, 5.636, 9.234], [-8.049, 5.636, 9.234], [-16.12, 5.636, 9.234], [-4.059, 5.636, 9.233], [-12.13, 5.636, 9.233], [-20.202, 5.636, 9.233], [-2.018, 0.529, 9.326], [-10.09, 0.529, 9.326], [-18.161, 0.529, 9.326], [-6.054, 2.774, 9.602], [-14.125, 2.774, 9.602], [-22.197, 2.774, 9.602], [-3.618, 3.99, 10.446], [-11.69, 3.99, 10.446], [-19.761, 3.99, 10.446], [-0.418, 3.99, 10.446], [-8.489, 3.99, 10.446], [-16.56, 3.99, 10.446], [-4.434, 1.157, 10.984], [-12.497, 1.154, 10.988], [-20.571, 1.153, 10.992], [-7.68, 1.155, 10.986], [-15.745, 1.156, 10.983], [-23.826, 1.152, 10.993], [-2.009, 5.62, 11.828], [-10.091, 5.622, 11.82], [-18.168, 5.618, 11.831], [-6.056, 3.366, 12.054], [-14.121, 3.366, 12.051], [-22.197, 3.37, 12.034], [-0.008, 2.823, 12.198], [-8.089, 2.823, 12.185], [-16.16, 2.82, 12.186], [-4.016, 2.821, 12.185], [-12.091, 2.823, 12.187], [-20.17, 2.823, 12.196], [-2.017, 2.29, 12.353], [-10.089, 2.29, 12.344], [-18.162, 2.29, 12.352], [-6.051, 0.091, 12.438], [-14.13, 0.09, 12.44], [-22.194, 0.09, 12.454], [-3.635, 4.564, 13.278], [-11.69, 4.567, 13.286], [-19.778, 4.572, 13.276], [-0.406, 4.572, 13.28], [-8.486, 4.568, 13.286], [-16.541, 4.563, 13.276], [-4.428, 1.679, 13.918], [-12.479, 1.685, 13.924], [-20.58, 1.689, 13.937], [-7.699, 1.685, 13.922], [-15.747, 1.676, 13.917], [-23.816, 1.692, 13.94], [-2.025, 2.834, 14.841], [-10.089, 2.845, 14.832], [-18.149, 2.83, 14.84], [-6.06, 5.259, 14.852], [-14.115, 5.253, 14.853], [-22.197, 5.222, 14.863], [-0.079, 5.565, 15.008], [-8.152, 5.571, 14.997], [-16.22, 5.55, 14.998], [-3.957, 5.556, 14.994], [-12.026, 5.57, 14.999], [-20.097, 5.56, 15.008], [-2.026, 0.531, 15.237], [-10.088, 0.547, 15.289], [-18.153, 0.524, 15.223], [-6.054, 2.93, 15.258], [-14.129, 2.926, 15.27], [-22.19, 2.923, 15.338], [-3.894, 3.793, 15.97], [-11.932, 3.8, 15.97], [-19.974, 3.8, 15.98], [-0.202, 3.804, 15.984], [-8.239, 3.801, 15.969], [-16.284, 3.789, 15.969], [-8.225, 9.39, 18.472], [-6.462, 6.564, 18.264], [-11.805, 9.408, 18.464], [-10.005, 6.552, 18.344], [-15.354, 9.535, 18.565], [-13.548, 6.598, 18.267], [-18.824, 9.625, 18.386], [-16.984, 6.768, 18.319], [-22.09, 9.592, 18.893], [-20.455, 6.804, 18.205], [-25.355, 9.564, 18.398], [-23.726, 6.748, 18.226], [-28.85, 9.479, 18.513], [-27.188, 6.692, 18.372], [-8.218, 6.383, 21.202], [-6.513, 9.21, 21.411], [-11.744, 6.385, 21.201], [-9.984, 9.225, 21.39], [-15.165, 6.364, 21.194], [-13.442, 9.208, 21.418], [-18.674, 6.349, 21.122], [-16.939, 9.184, 21.371], [-22.078, 6.405, 21.175], [-20.283, 9.185, 21.489], [-25.479, 6.349, 21.165], [-23.882, 9.186, 21.503], [-29.015, 6.363, 21.214], [-27.245, 9.196, 21.354], [-8.25, 8.413, 24.2], [-6.52, 5.581, 24.2], [-11.709, 8.413, 24.2], [-9.98, 5.581, 24.2], [-15.168, 8.413, 24.2], [-13.439, 5.581, 24.2], [-18.627, 8.413, 24.2], [-16.898, 5.581, 24.2], [-22.086, 8.413, 24.2], [-20.357, 5.581, 24.2], [-25.546, 8.413, 24.2], [-23.816, 5.581, 24.2], [-29.005, 8.413, 24.2], [-27.275, 5.581, 24.2], [-8.25, 4.637, 26.958], [-6.52, 7.469, 26.958], [-11.709, 4.637, 26.958], [-9.98, 7.469, 26.958], [-15.168, 4.637, 26.958], [-13.439, 7.469, 26.958], [-18.627, 4.637, 26.958], [-16.898, 7.469, 26.958], [-22.086, 4.637, 26.958], [-20.357, 7.469, 26.958], [-25.546, 4.637, 26.958], [-23.816, 7.469, 26.958], [-29.005, 4.637, 26.958], [-27.275, 7.469, 26.958]]}, "run_times": ["search of a film's placings with PET-MAD (176 atoms): 191 s on 16 vCPUs (AMD EPYC).", "r²SCAN+rVV10 relaxation of a slab, 5 runs (56 to 176 atoms): 59 to 633 s each on 16 vCPUs (AMD EPYC, Intel Xeon).", "r²SCAN+rVV10 levels of a slab (176 atoms): 129 s on 16 vCPUs (AMD EPYC)."]}